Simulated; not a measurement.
{"formula": "Ca2Zr3O8", "space_group": "C2/m", "property": "refractive index and optical absorption", "method": {"name": "r²SCAN by independent particles, moved to HSE06's gap, without excitons, local fields, phonons or spin–orbit coupling", "program": "dft", "known_error": "In our tests on 54 crystals with direct gaps over 1.2 eV, it missed the refractive index measured below the gap by 3% on average, while Abbe numbers were about a quarter too high, and absorption near the edge was often only half the measured."}, "notes": ["Coordinates of k are in the reciprocal axes of the conventional cell.", "The remaining notes are on the crystal's structure and ground state.", "The gap in r²SCAN is typically 20 to 30% too narrow, by our tests."], "caution": "The crystal's structure or ground state is in some doubt; see the notes after the results.", "structure": {"cell": {"a": 11.301, "b": 6.514, "c": 5.422, "beta": 111.2}, "sites": [["Ca", "4i", 0.2799, 0, 0.849], ["Zr", "2a", 0, 0, 0], ["Zr", "4h", 0, 0.2639, 0.5], ["O", "4i", 0.1017, 0, 0.4138], ["O", "4i", 0.3968, 0, 0.5687], ["O", "8j", 0.1109, 0.2185, 0.8974]], "relaxed_in": "r²SCAN", "starting_structure": "a calculated one from the Open Quantum Materials Database"}, "values": {"refractive_index_at_long_wavelengths": 1.91, "electronic_permittivity": 3.64, "refractive_index_at_589_nm": 1.94, "refractive_index_at_589_nm_by_polarisation": {"nearly perpendicular to the bc plane": 1.87, "at 5° from c": 1.97, "along b": 1.98}, "birefringence_at_long_wavelengths": 0.096, "birefringence_at_589_nm": 0.102, "abbe_number": 40, "onset_of_direct_absorption_at_1_per_μm_eV": 5.81, "onset_above_band_gap_eV": 0.42, "onset_of_direct_absorption_at_10_per_μm_eV": 5.99, "direct_absorption_at_589_nm_per_μm": 0, "efficiency_of_an_ideal_solar_cell_0.5_μm_thick_by_direct_absorption_percent": 0.0}, "ground_state": {"method": "r²SCAN", "program": "dft", "energy_above_hull_meV_per_atom": 59, "magnetic_order": "none"}, "notes_on_the_results": {"notes": ["Every transition is moved up by 1.07 eV, which makes the least direct gap 5.51 eV, as in HSE06. The band gap in HSE06 is 5.40 eV, and without phonons nothing is absorbed between the two.", "The transition across r²SCAN's least direct gap, at a point near k = (0.25, 0.01, −0.49), is weak: its Kane energy 2|p|²/m is 0.04 eV, as a mean over polarisations. The first transition at that point whose mean Kane energy is 1 eV or more lies 0.43 eV higher.", "Direct absorption that is under 1 per μm, but can still matter in a thick piece, begins at the least direct gap of 5.51 eV.", "Some polarisation reaches 1 per μm at 5.72 eV, and at 5.84 eV all of them do, a spread of 0.12 eV. The first polarisation lies along b and the last along b, 0° apart.", "Up to 13 eV, the mean ε₂, smoothed, has peaks of 5.0 at 8.8 eV and 5.3 at 12.0 eV.", "The onsets share the error of HSE06's gap. In our tests on crystals other than halides to which it gave 4 to 6 eV, HSE06 missed 14 measured band gaps by 0.4 eV on average, nearly always too narrow, and 28 edges of absorption by as much, either way.", "The remaining notes are on the crystal's structure and ground state.", "Learned potentials relaxed some other structures of this formula and put them higher, and DFT didn't calculate them, so one may still be lower."]}, "run_times": {"this_property": ["HSE06 single point with band energies (13 atoms, 30 k-points, bands at 9 k-points): 20 s on 16 vCPUs (AMD EPYC).", "r²SCAN single point with independent-particle optics, 2 runs (13 atoms, 100 k-points): 16 s (1 k-point for the optics, 49 empty bands) and 3.2 min (65 empty bands) on 4 vCPUs (AMD EPYC).", "Together these used 19 vCPU-minutes."]}}